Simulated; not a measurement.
{"formula": "GeO2N", "space_group": "P2/m", "property": "orbital make-up of the electronic states", "method": {"name": "r²SCAN+rVV10, with Löwdin's projections of the states", "program": "our DFT code", "known_error": "In our tests on 61 crystals, our DFT code and VASP agreed within 0.05 eV on a centre and 1 point on a share nine times in ten, but another choice of orbitals often changes a share by 10 to 60% of itself, and typically moves a centre by 0.1 eV, or by 0.3 for an early metal's d and 0.7 for a metal's p."}, "notes": ["Our DFT code projects the states on free atoms' orbitals, made orthogonal by Löwdin's method, and our own script averages over energy, so counts and shares are approximate.", "A shell's centre is the mean energy of the middle 80% of its filled states, over all its element's atoms, and its marks are the means around their 10% and 90% points. Its count includes its share of the bonds, so a formally empty shell has one too.", "What a shell has below the lowest energy that is counted, as in the 2s bands of N, O and F, is left out, so its count can be short.", "Energies are from the valence-band top, and states are counted down to −12 eV, or −17 for Ge 4s. A shell may have gaps between its marks, so its centre is a mean and needn't be a level. Weight in a distant band can pull a mark far out, and the centre too.", "The shares of the highest filled and the lowest empty state are means over any states that are degenerate with them. Those within 0.3 eV can differ, since a flatter band nearby can outweigh that state.", "The rest of the states lies in shells that aren't named, such as most elements' outer s, or in no orbital, as between the atoms.", "The remaining notes are on the crystal's structure and ground state.", "The gap in r²SCAN+rVV10 is typically 20 to 30% too narrow, by our tests."], "values": {"filled_shells": {"Ge 4s": {"electrons_per_atom": 0.6, "centre_eV": -7.4, "lower_mark_eV": -8.9, "upper_mark_eV": -4.5}, "Ge 4p": {"electrons_per_atom": 1.0, "centre_eV": -4.21, "lower_mark_eV": -6.6, "upper_mark_eV": -2.2}, "O 2p": {"electrons_per_atom": 5.0, "centre_eV": -2.36, "lower_mark_eV": -6.4, "upper_mark_eV": -0.3}, "N 2p": {"electrons_per_atom": 3.0, "centre_eV": -3.91, "lower_mark_eV": -5.8, "upper_mark_eV": -2.5}}, "shares_within_0.3_eV_of_the_valence_band_top_percent": {"O 2p": 98, "the rest": 1}, "shares_within_0.3_eV_of_the_conduction_band_bottom_percent": {"Ge 4s": 56, "O 2p": 20, "Ge 4p": 2, "N 2p": 1, "the rest": 21}, "shares_of_the_highest_filled_state_percent": {"O 2p": 99, "the rest": 1}, "shares_of_the_lowest_empty_state_percent": {"Ge 4s": 59, "O 2p": 19, "Ge 4p": 1, "the rest": 21}}, "structure": {"cell": {"a": 3.751, "b": 3.029, "c": 9.161, "beta": 98.62}, "sites": [["Ge", "2m", 0.2032, 0, 0.3742], ["O", "2m", 0.2785, 0, 0.5777], ["O", "2n", 0.1691, 0.5, 0.2759], ["N", "2m", 0.4247, 0, 0.9441]], "relaxed_in": "r²SCAN+rVV10", "starting_structure": "a calculated one from the Alexandria database"}, "ground_state": {"method": "r²SCAN+rVV10", "program": "our DFT code", "energy_above_hull_meV_per_atom": 150, "magnetic_order": "none"}, "notes_on_the_results": {"notes": ["The remaining notes are on the crystal's structure and ground state.", "The crystal's relaxation began in space group P-1 with 8 atoms in the primitive cell, and ended within 0.03 Å of the higher symmetry of space group P2/m."]}, "run_times": {"this_property": ["Our DFT code, r²SCAN+rVV10 single point with density of states (8 atoms, 168 k-points, 1,620-point k-mesh for the density of states): 18 s on 16 vCPUs (AMD EPYC)."]}}